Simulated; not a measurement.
{"series": "The ions of MCp2Me, in the gas", "what_changes": "the central atom, M", "about": "These values are gathered from the members' own records, and the series may have further members that aren't given here. A pair of members is compared in the methods that have both. The methods disagree on it if two put it in opposite orders, each by more than any stated margin, and it's otherwise too close to tell if one is within that margin. Signs are counted likewise. A percentage is null where the mean size is within the margin. Agreement between methods doesn't show that they're right.", "quantities": [{"quantity": "the vertical ionisation energy, in eV", "methods_and_checks": ["Single points in PySCF, in a triple-zeta basis with diffuse functions (quadruple zeta for CCSD(T)), on ωB97X-D3(BJ) structures, with a shared spin–orbit shift and, unless the value is vertical, zero-point energy. A member may never have been made. The check that follows covers only the members that are marked as within it. On 24 measured vertical ionisation energies of transition metals' compounds (d⁰ and d¹⁰ halides and oxides, metallocenes and two carbonyls), ωB97M-V is off by a mean of 0.22 eV (2.3%), which passes the limit of 5% that was set beforehand, as do its trends."], "members": [{"member": "TiCp2Me", "ωB97M-V": 6.41, "PBE0-D3(BJ)": 6.29, "r²SCAN-D4": 6.18, "B2GP-PLYP-D3(BJ)": 5.99}, {"member": "ZrCp2Me", "ωB97M-V": 5.73, "PBE0-D3(BJ)": 5.72, "r²SCAN-D4": 5.77, "B2GP-PLYP-D3(BJ)": 5.68}, {"member": "HfCp2Me", "ωB97M-V": 5.59, "PBE0-D3(BJ)": 5.63, "r²SCAN-D4": 5.74, "B2GP-PLYP-D3(BJ)": 5.58}, {"member": "MoCp2Me", "ωB97M-V": 5.95, "PBE0-D3(BJ)": 5.84, "r²SCAN-D4": 5.86, "B2GP-PLYP-D3(BJ)": 5.95}], "agreement": {"margin": 0.05, "all methods": {"on_each_member's_sign": {"agree": 4, "disagree": 0}, "on_each_pair's_order": {"agree": 4, "disagree": 0, "too_close_to_tell": 2}}, "PBE0-D3(BJ) against ωB97M-V": {"on_each_member's_sign": {"agree": 4, "disagree": 0}, "on_each_pair's_order": {"agree": 6, "disagree": 0}, "mean_difference": -0.05, "mean_absolute_difference_as_percent_of_the_mean_size": 1.2, "mean_absolute_difference_in_changes_between_members_as_percent_of_their_mean_size": 21.6}, "r²SCAN-D4 against ωB97M-V": {"on_each_member's_sign": {"agree": 4, "disagree": 0}, "on_each_pair's_order": {"agree": 5, "disagree": 0, "too_close_to_tell": 1}, "mean_difference": -0.0325, "mean_absolute_difference_as_percent_of_the_mean_size": 2.2, "mean_absolute_difference_in_changes_between_members_as_percent_of_their_mean_size": 47.4}, "B2GP-PLYP-D3(BJ) against ωB97M-V": {"on_each_member's_sign": {"agree": 4, "disagree": 0}, "on_each_pair's_order": {"agree": 5, "disagree": 0, "too_close_to_tell": 1}, "mean_difference": -0.12, "mean_absolute_difference_as_percent_of_the_mean_size": 2.0, "mean_absolute_difference_in_changes_between_members_as_percent_of_their_mean_size": 48.5}}}, {"quantity": "the adiabatic ionisation energy, in eV", "methods_and_checks": ["Single points in PySCF, in a triple-zeta basis with diffuse functions (quadruple zeta for CCSD(T)), on ωB97X-D3(BJ) structures, with a shared spin–orbit shift and, unless the value is vertical, zero-point energy. A member may never have been made. Each ion has the lowest form that any start reached. Other isomers weren't searched for, and may lie lower. The check that follows covers only the members that are marked as within it. On 23 measured adiabatic ionisation energies of transition metals' compounds (small oxides, carbonyls, Cp compounds and three monofluorides), ωB97M-V is off by a mean of 0.22 eV (2.9%), which passes the limit of 5% that was set beforehand, as do its trends."], "members": [{"member": "TiCp2Me", "ωB97M-V": 6.38, "PBE0-D3(BJ)": 6.26, "r²SCAN-D4": 6.17, "B2GP-PLYP-D3(BJ)": 5.96}, {"member": "ZrCp2Me", "ωB97M-V": 5.71, "PBE0-D3(BJ)": 5.69, "r²SCAN-D4": 5.75, "B2GP-PLYP-D3(BJ)": 5.65}, {"member": "HfCp2Me", "ωB97M-V": 5.55, "PBE0-D3(BJ)": 5.59, "r²SCAN-D4": 5.69, "B2GP-PLYP-D3(BJ)": 5.56}, {"member": "MoCp2Me", "note": "The methods disagree on the spin of MoCp2Me⁺: the singlet is lower in B2GP-PLYP-D3(BJ), by up to 0.06 eV. The relaxed MoCp2Me⁺ is taken as the triplet in every method.", "ωB97M-V": 5.86, "PBE0-D3(BJ)": 5.76, "r²SCAN-D4": 5.76, "B2GP-PLYP-D3(BJ)": 5.86}], "agreement": {"margin": 0.05, "all methods": {"on_each_member's_sign": {"agree": 4, "disagree": 0}, "on_each_pair's_order": {"agree": 5, "disagree": 0, "too_close_to_tell": 1}}, "PBE0-D3(BJ) against ωB97M-V": {"on_each_member's_sign": {"agree": 4, "disagree": 0}, "on_each_pair's_order": {"agree": 6, "disagree": 0}, "mean_difference": -0.05, "mean_absolute_difference_as_percent_of_the_mean_size": 1.2, "mean_absolute_difference_in_changes_between_members_as_percent_of_their_mean_size": 21.2}, "r²SCAN-D4 against ωB97M-V": {"on_each_member's_sign": {"agree": 4, "disagree": 0}, "on_each_pair's_order": {"agree": 5, "disagree": 0, "too_close_to_tell": 1}, "mean_difference": -0.0325, "mean_absolute_difference_as_percent_of_the_mean_size": 2.1, "mean_absolute_difference_in_changes_between_members_as_percent_of_their_mean_size": 45.1}, "B2GP-PLYP-D3(BJ) against ωB97M-V": {"on_each_member's_sign": {"agree": 4, "disagree": 0}, "on_each_pair's_order": {"agree": 6, "disagree": 0}, "mean_difference": -0.117, "mean_absolute_difference_as_percent_of_the_mean_size": 2.1, "mean_absolute_difference_in_changes_between_members_as_percent_of_their_mean_size": 51.1}}}, {"quantity": "the adiabatic electron affinity, in eV", "methods_and_checks": ["Single points in PySCF, in a triple-zeta basis with diffuse functions (quadruple zeta for CCSD(T)), on ωB97X-D3(BJ) structures, with a shared spin–orbit shift and, unless the value is vertical, zero-point energy. A member may never have been made. Each ion has the lowest form that any start reached. Other isomers weren't searched for, and may lie lower. The check that follows covers only the members that are marked as within it. On 36 measured adiabatic electron affinities of transition metals' compounds (mostly oxides and carbonyls, with only two halides), ωB97M-V is off by a mean of 0.20 eV (9.8%), which passes the limit of 12% that was set beforehand, as do its trends."], "members": [{"member": "TiCp2Me", "ωB97M-V": 0.37, "PBE0-D3(BJ)": 0.36, "r²SCAN-D4": 0.39, "B2GP-PLYP-D3(BJ)": 0.2}, {"member": "ZrCp2Me", "note": "The methods disagree on the spin of ZrCp2Me⁻: the triplet is lower in PBE0-D3(BJ) and r²SCAN-D4, by up to 0.10 eV. The relaxed ZrCp2Me⁻ is taken as the singlet in every method.", "ωB97M-V": 0.17, "PBE0-D3(BJ)": 0.15, "r²SCAN-D4": 0.19, "B2GP-PLYP-D3(BJ)": 0.27}, {"member": "HfCp2Me", "note": "HfCp2Me⁻ holds its electron so weakly that more diffuse functions might bind it markedly more.", "ωB97M-V": 0.09, "PBE0-D3(BJ)": 0.12, "r²SCAN-D4": 0.16, "B2GP-PLYP-D3(BJ)": 0.22}, {"member": "MoCp2Me", "ωB97M-V": 0.65, "PBE0-D3(BJ)": 0.66, "r²SCAN-D4": 0.69, "B2GP-PLYP-D3(BJ)": 0.88}], "agreement": {"margin": 0.05, "all methods": {"on_each_member's_sign": {"agree": 4, "disagree": 0}, "on_each_pair's_order": {"agree": 3, "disagree": 1, "too_close_to_tell": 2}}, "PBE0-D3(BJ) against ωB97M-V": {"on_each_member's_sign": {"agree": 4, "disagree": 0}, "on_each_pair's_order": {"agree": 5, "disagree": 0, "too_close_to_tell": 1}, "mean_difference": 0.0025, "mean_absolute_difference_as_percent_of_the_mean_size": 5.5, "mean_absolute_difference_in_changes_between_members_as_percent_of_their_mean_size": 9.0}, "r²SCAN-D4 against ωB97M-V": {"on_each_member's_sign": {"agree": 4, "disagree": 0}, "on_each_pair's_order": {"agree": 5, "disagree": 0, "too_close_to_tell": 1}, "mean_difference": 0.0375, "mean_absolute_difference_as_percent_of_the_mean_size": 11.7, "mean_absolute_difference_in_changes_between_members_as_percent_of_their_mean_size": 9.0}, "B2GP-PLYP-D3(BJ) against ωB97M-V": {"on_each_member's_sign": {"agree": 4, "disagree": 0}, "on_each_pair's_order": {"agree": 3, "disagree": 1, "too_close_to_tell": 2}, "mean_difference": 0.0725, "mean_absolute_difference_as_percent_of_the_mean_size": 49.2, "mean_absolute_difference_in_changes_between_members_as_percent_of_their_mean_size": 65.4}}}, {"quantity": "the peak of the total cross section for ionisation by electrons, in Å²", "methods_and_checks": ["The binary-encounter-Bethe (BEB) model, on PySCF's Hartree–Fock orbitals with its threshold moved to DFT's ionisation energy, or on G₀W₀'s levels from ωB97X-D3(BJ). Both have core potentials beyond Ne. On 1 measured peak cross section of a transition metal's compound, BEB on Hartree–Fock's levels is off by 0.30 Å² (2.0%), but that is too few to judge."], "members": [{"member": "TiCp2Me", "BEB on Hartree–Fock's levels": 28.4, "BEB on G₀W₀'s levels": 32.3}, {"member": "ZrCp2Me", "BEB on Hartree–Fock's levels": 29.8, "BEB on G₀W₀'s levels": 33.9}, {"member": "HfCp2Me", "BEB on Hartree–Fock's levels": 29.7, "BEB on G₀W₀'s levels": 33.8}, {"member": "MoCp2Me", "BEB on Hartree–Fock's levels": 30.5, "BEB on G₀W₀'s levels": 35.8}], "agreement": {"BEB on G₀W₀'s levels against BEB on Hartree–Fock's levels": {"on_each_member's_sign": {"agree": 4, "disagree": 0}, "on_each_pair's_order": {"agree": 6, "disagree": 0}, "mean_difference": 4.35, "mean_absolute_difference_as_percent_of_the_mean_size": 14.7, "mean_absolute_difference_in_changes_between_members_as_percent_of_their_mean_size": 65.6}}}, {"quantity": "the mean static electronic polarisability, in Å³", "methods_and_checks": ["ωB97M-V without its VV10 term, in PySCF, with all electrons in x2c-TZVPPall and diffuse functions. The polarisability is the electronic part alone, from the dipole in small static fields. The check that follows covers only the members that are marked as within it. On 16 measured polarisabilities (of hydrides, halides, three metallocenes and OsO4), ωB97M-V is off by a mean of 0.31 Å³ (3.6%), which passes the limit of 6% that was set beforehand, as do its trends."], "members": [{"member": "TiCp2Me", "ωB97M-V": 21.9}, {"member": "ZrCp2Me", "ωB97M-V": 23.3}, {"member": "HfCp2Me", "ωB97M-V": 23.1}, {"member": "MoCp2Me", "ωB97M-V": 22.5}]}]}